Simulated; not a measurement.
{"formula": "GdCo3P2", "space_group": "Pmmn", "property": "relaxed structure and formation energy", "method": {"name": "r²SCAN", "program": "dft", "known_error": "On magnetic metals in our tests, it missed measured formation enthalpies by 0.08 eV per atom and volumes by 2% on average. Its competing phases and elements may have used any of our builds. Put on one zero, their energies agreed within 0.13 meV per atom in nine of ten, but about one magnetic run in fifty ended in another state."}, "notes": ["A learned potential took the relaxation's first steps, and DFT finished it. No distortion of lower symmetry was looked for, except any that an order of spins or orbitals brings, so the crystal may be unstable against one.", "The hull is built from a list of measured and predicted phases of these elements, in the same method. Most of those were relaxed by a learned potential and then loosely by DFT, which in a few left the potential's cell as it was.", "In our tests the cohesive energies of 22 transition metals missed by 0.4 eV per atom on average, and a compound carries its elements' errors in proportion.", "The states at the Fermi level are averaged over about 0.1 eV.", "A label such as Gd1 counts that element's sites, in the structure's order.", "Our list of phases has no other structure of this formula, so none was compared.", "r²SCAN puts the magnetic metals Cr, Fe and Co too low in energy beside many of their compounds, so one that has been made can seem unstable, most of all where that element is among its competing phases. In our tests, the formation energies of CoSb, Co₂P, Zr₂Co, HfCo₂, FeGe, FeSi and Cr₃Si lay about 0.1 to 0.2 eV per atom above measured ones, but those of Pt's alloys with Cr or Fe (CrPt₃, FePt, FePt₃ and Fe₃Pt) lay about as far below.", "r²SCAN can give a metal moments that are too large, or that the real one lacks, and can choose the wrong order."], "caution": "Some of these results are doubtful; see the notes after them.", "structure": {"origin_choice": 2, "cell": {"a": 3.712, "b": 10.449, "c": 12.169}, "sites": [["Gd", "2a", 0.25, 0.25, 0.0219], ["Gd", "4e", 0.25, 0.0674, 0.2935], ["Co", "2a", 0.25, 0.25, 0.4874], ["Co", "2b", 0.25, 0.75, 0.3462], ["Co", "2b", 0.25, 0.75, 0.7966], ["Co", "4e", 0.25, 0.1314, 0.7885], ["Co", "4e", 0.25, 0.5476, 0.0701], ["Co", "4e", 0.25, 0.5833, 0.5047], ["P", "2b", 0.25, 0.75, 0.1588], ["P", "2b", 0.25, 0.75, 0.6167], ["P", "4e", 0.25, 0.0965, 0.6054], ["P", "4e", 0.25, 0.5577, 0.8856]], "relaxed_in": "r²SCAN", "before_relaxation": {"source": "a calculated one from the Open Quantum Materials Database", "space_group": "Pmmn", "origin_choice": 2, "cell": {"a": 3.704, "b": 10.521, "c": 12.195}, "sites": [["Gd", "2a", 0.25, 0.25, 0.0222], ["Gd", "4e", 0.25, 0.0666, 0.2943], ["Co", "2a", 0.25, 0.25, 0.486], ["Co", "2b", 0.25, 0.75, 0.3411], ["Co", "2b", 0.25, 0.75, 0.7964], ["Co", "4e", 0.25, 0.1301, 0.7902], ["Co", "4e", 0.25, 0.5473, 0.0695], ["Co", "4e", 0.25, 0.5834, 0.5049], ["P", "2b", 0.25, 0.75, 0.157], ["P", "2b", 0.25, 0.75, 0.6166], ["P", "4e", 0.25, 0.0981, 0.6062], ["P", "4e", 0.25, 0.5594, 0.8844]]}}, "values": {"formation_energy_eV_per_atom": -0.852, "energy_above_hull_meV_per_atom": 8, "cohesive_energy_eV_per_atom": 5.01, "band_gap_eV": 0.0, "states_at_fermi_level_per_eV_per_atom": 0.49, "unenhanced_sommerfeld_coefficient_mJ_per_K2_per_mol_of_atoms": 1.15, "density_g_per_cm3": 8.36, "volume_Å3_per_atom": 13.11, "magnetic_order": "ferrimagnetic", "kind_of_order_is_decided_in_this_method": false, "net_moment_μB_per_formula_unit": 8.27, "dimensions_of_bonding": 3, "is_polar": false, "nearest_neighbours_Å": {"Co–P": 2.15, "Gd–P": 2.81}, "neighbours": {"Gd1": "6 P (2 at 2.88 and 4 at 2.96 Å), 10 Co at 2.88 to 3.16 Å and 4 Gd (2 at 3.71 and 2 at 3.82 Å) [GdP₆ trigonal prism; 2 more P at 3.62 Å]", "Gd2": "6 P (2 at 2.81, 2 at 2.87 and 2 at 2.88 Å), 10 Co at 2.88 to 3.38 Å and 4 Gd (2 at 3.71 and 2 at 3.82 Å) [GdP₆ trigonal prism; 2 more P at 3.70 to 3.81 Å]", "Co1": "4 P (2 at 2.15 and 2 at 2.25 Å), 6 Co (4 at 2.55 and 2 at 2.75 Å) and 2 Gd at 3.03 Å [CoP₄ tetrahedron, angles 96 to 112°]", "Co2": "5 P (1 at 2.28 and 4 at 2.52 Å) and 8 Co (2 at 2.60, 2 at 2.75 and 4 at 2.77 Å)", "Co3": "3 P (1 at 2.19 and 2 at 2.28 Å) and 6 Gd at 2.88 Å [CoP₃ trigonal plane]", "Co4": "4 P (1 at 2.26, 1 at 2.30 and 2 at 2.32 Å), 5 Co (1 at 2.48, 2 at 2.68 and 2 at 2.77 Å) and 3 Gd (2 at 2.96 and 1 at 3.10 Å) [CoP₄ tetrahedron]", "Co5": "4 P (2 at 2.22, 1 at 2.25 and 1 at 2.37 Å), 4 Co (2 at 2.68 and 2 at 2.71 Å) and 4 Gd (1 at 2.97, 2 at 3.03 and 1 at 3.16 Å) [CoP₄ tetrahedron, angles 105 to 114°]", "Co6": "4 P (1 at 2.21, 1 at 2.24 and 2 at 2.29 Å), 5 Co (4 at 2.55 and 1 at 2.60 Å) and 3 Gd (1 at 3.01 and 2 at 3.08 Å) [CoP₄ tetrahedron]", "P1 and P3": "7 Co at 2.15 to 2.52 Å and 2 Gd at 2.81 to 2.88 Å", "P2": "5 Co (1 at 2.19, 2 at 2.21 and 2 at 2.25 Å) and 4 Gd at 2.88 Å", "P4": "5 Co at 2.22 to 2.30 Å and 4 Gd (2 at 2.87 and 2 at 2.96 Å)"}, "lowest_mixture_of_other_formulas": [{"formula": "GdCo5P3", "space_group": "Pnma", "share_of_atoms": 0.75, "formation_energy_eV_per_atom": -0.748, "structure_is_from": "the Materials Project"}, {"formula": "GdP", "space_group": "Fm-3m", "share_of_atoms": 0.167, "formation_energy_eV_per_atom": -1.79, "structure_is_from": "the Materials Project"}, {"formula": "Co", "share_of_atoms": 0.083}], "energy_above_that_mixture_meV_per_atom": 8}, "notes_on_the_results": {"notes": ["Through its 6 P, each Gd shares faces with 2 Gd, edges with 2 Gd and 10 Co, and corners with 4 Gd (Gd–P–Gd 132 to 135°) and 14 Co. Through its 3 to 5 P, each Co shares edges with 2 to 6 Gd and 0 to 10 Co, and corners with 0 to 8 Gd and 8 to 12 Co (Co–P–Co 104 to 148°).", "The formation energy is relative to ferromagnetic hcp Gd, ferromagnetic fcc Co (lower in r²SCAN than its usual form) and black P (measured enthalpies usually start from red P or else from white P, which lies higher).", "The relaxed crystal is itself among the listed phases, one built by analogy with a form of TbCo₃P₂.", "The magnetic order is undecided, since the lowest states are too close to rank with confidence."]}, "run_times": {"relaxation_and_ground_state": ["The learned potential PET-OMat, first guess at the structure, which DFT may not use (36 atoms): 11 s on 4 vCPUs (AMD EPYC).", "r²SCAN single point (36 atoms, 20 k-points, spin-polarised): 6.0 min on 4 vCPUs (Intel Xeon).", "r²SCAN relaxation, 3 runs (spin-polarised): from 88 s (36 atoms, 90 k-points, 5 steps) to 3.3 min (72 atoms, 54 k-points, 6 steps) on 16 vCPUs (Intel Xeon), summing to 7.2 min.", "r²SCAN single point, 68 runs (spin-polarised): from 31 s (36 atoms, 84 k-points, light settings) to 3.3 min (72 atoms, 112 k-points) on 16 vCPUs (Intel Xeon), summing to 1.8 h.", "r²SCAN single point with band energies (36 atoms, 224 k-points, bands at 117 k-points, spin-polarised): 3.5 min on 16 vCPUs (Intel Xeon).", "Together these used 31 vCPU-hours."]}}